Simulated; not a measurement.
{"series": "Loss of a proton from Au(III) with 1 × L, at a net charge of +2", "what_changes": "the ligand L", "about": "These values are gathered from the members' own records, and the series may have further members that aren't given here. A pair of members is compared in the methods that have both. The methods disagree on it if two put it in opposite orders, each by more than any stated margin, and it's otherwise too close to tell if one is within that margin. Signs are counted likewise. A percentage is null where the mean size is within the margin. Agreement between methods doesn't show that they're right.", "quantities": [{"quantity": "pKa, with 12 outer waters", "methods_and_checks": ["Single points in def2-TZVPD and SMD water, with any CCSD(T) in a local approximation (DLPNO) and near its basis limit, on B3LYP-D4's structures and vibrations of the lowest forms that a learned potential proposed, at 25 °C. Any CCSD(T) has ωB97M-V's outer waters. All methods share their arrangements, which scatter by about 6 kJ/mol a solute, so small differences between members may be chance. Against 183 pKa values of complexes and oxoacids that were measured, or follow from measured constants, ωB97M-V's values with 12 outer waters were 1.6 powers of ten off on average (26% of their mean size), with a mean error of −0.3. The other methods' average misses were: PBE0-D3(BJ) 2.2, r²SCAN-D4 2.6, CCSD(T) 2.1 (on 81). Between like-charged cases that differ only in the ion or the ligand, the 1548 changes were off by 55% of their measured mean size, and 90% of the 1221 of a power of ten or more had the right sign. Within one oxidation state, the 563 changes were off by 80% of their measured mean size, and 85% of the 362 of a power of ten or more had the right sign. The check of ωB97M-V, whose marks were 2 powers of ten, 50% and 85%, was missed. "], "members": [{"member": "5-aminotetrazolate", "note": "[Au(CH₃N₅)(OH)(H₂O)₂]²⁺ ⇌ [Au(CH₃N₅)(OH)₂(H₂O)]⁺ + H⁺.", "ωB97M-V": -1.0, "PBE0-D3(BJ)": -1.0, "r²SCAN-D4": -1.9, "CCSD(T)": -1.9}, {"member": "acetate", "note": "[Au(C₂H₃O₂)(H₂O)₃]²⁺ ⇌ [Au(C₂H₃O₂)(OH)(H₂O)₂]⁺ + H⁺.", "ωB97M-V": -4.4, "PBE0-D3(BJ)": -4.8, "r²SCAN-D4": -5.1}, {"member": "acetylacetonate", "note": "[Au(C₅H₇O₂)(H₂O)₃]²⁺ ⇌ [Au(C₅H₇O₂)(OH)(H₂O)₂]⁺ + H⁺. Its record lists a doubt.", "ωB97M-V": -0.9, "PBE0-D3(BJ)": -0.3, "r²SCAN-D4": -0.6, "CCSD(T)": -2.2}, {"member": "chloride", "note": "[AuCl(H₂O)₃]²⁺ ⇌ [AuCl(OH)(H₂O)₂]⁺ + H⁺.", "ωB97M-V": -3.4, "PBE0-D3(BJ)": -3.0, "r²SCAN-D4": -3.2, "CCSD(T)": -4.2}, {"member": "glycinate", "note": "[Au(C₂H₅NO₂)(OH)(H₂O)₂]²⁺ ⇌ [Au(C₂H₄NO₂)(OH)(H₂O)]⁺ + H₂O + H⁺. Its record lists a doubt.", "ωB97M-V": -4.2, "PBE0-D3(BJ)": -5.4, "r²SCAN-D4": -5.7, "CCSD(T)": -5.0}, {"member": "malonate", "note": "[Au(C₃H₃O₄)(H₂O)₃]²⁺ ⇌ [Au(C₃H₃O₄)(OH)(H₂O)₂]⁺ + H⁺. Its record lists a doubt.", "ωB97M-V": -3.7, "PBE0-D3(BJ)": -4.0, "r²SCAN-D4": -4.5, "CCSD(T)": -4.8}, {"member": "nitrate", "note": "[Au(NO₃)(H₂O)₃]²⁺ ⇌ [Au(NO₃)(OH)(H₂O)₂]⁺ + H⁺.", "ωB97M-V": -3.0, "PBE0-D3(BJ)": -2.5, "r²SCAN-D4": -2.6, "CCSD(T)": -3.6}, {"member": "oxalate", "note": "[Au(C₂HO₄)(H₂O)₃]²⁺ ⇌ [Au(C₂O₄)(H₂O)₂]⁺ + H₂O + H⁺. Its record lists a doubt.", "ωB97M-V": -5.6, "PBE0-D3(BJ)": -7.6, "r²SCAN-D4": -7.6, "CCSD(T)": -8.8}, {"member": "sulfate", "note": "[Au(HSO₄)(H₂O)₃]²⁺ ⇌ [Au(SO₄)(H₂O)₃]⁺ + H⁺.", "ωB97M-V": -8.1, "PBE0-D3(BJ)": -9.5, "r²SCAN-D4": -9.0}], "agreement": {"margin": 0.5, "all methods": {"on_each_member's_sign": {"agree": 8, "disagree": 0, "too_close_to_tell": 1}, "on_each_pair's_order": {"agree": 31, "disagree": 0, "too_close_to_tell": 5}}, "PBE0-D3(BJ) against ωB97M-V": {"on_each_member's_sign": {"agree": 8, "disagree": 0, "too_close_to_tell": 1}, "on_each_pair's_order": {"agree": 31, "disagree": 0, "too_close_to_tell": 5}, "mean_difference": -0.422, "mean_absolute_difference_as_percent_of_the_mean_size": 19.8, "mean_absolute_difference_in_changes_between_members_as_percent_of_their_mean_size": 42.6}, "r²SCAN-D4 against ωB97M-V": {"on_each_member's_sign": {"agree": 9, "disagree": 0}, "on_each_pair's_order": {"agree": 31, "disagree": 0, "too_close_to_tell": 5}, "mean_difference": -0.656, "mean_absolute_difference_as_percent_of_the_mean_size": 22.4, "mean_absolute_difference_in_changes_between_members_as_percent_of_their_mean_size": 37.7}, "CCSD(T) against ωB97M-V": {"on_each_member's_sign": {"agree": 7, "disagree": 0}, "on_each_pair's_order": {"agree": 17, "disagree": 0, "too_close_to_tell": 4}, "mean_difference": -1.24, "mean_absolute_difference_as_percent_of_the_mean_size": 39.9, "mean_absolute_difference_in_changes_between_members_as_percent_of_their_mean_size": 42.9}}}, {"quantity": "pKa, with no outer waters", "methods_and_checks": ["Single points in def2-TZVPD and SMD water, with any CCSD(T) in a local approximation (DLPNO) and near its basis limit, on B3LYP-D4's structures and vibrations of the lowest forms that a learned potential proposed, at 25 °C. Each species' form was chosen by ωB97M-V, allowing for outer waters, and so needn't be its lowest without them, or in another method. Against 184 pKa values of complexes and oxoacids that were measured, or follow from measured constants, ωB97M-V's values with no outer waters were 3.7 powers of ten off on average (61% of their mean size), with a mean error of −1.6. The other methods' average misses were: PBE0-D3(BJ) 3.7, r²SCAN-D4 3.6, LC-ωPBE-D3(BJ) 3.8, CCSD(T) 4.3 (on 98). Between like-charged cases that differ only in the ion or the ligand, the 1583 changes were off by 91% of their measured mean size, and 87% of the 1256 of a power of ten or more had the right sign. Within one oxidation state, the 564 changes were off by 118% of their measured mean size, and 85% of the 363 of a power of ten or more had the right sign. The check of ωB97M-V, whose marks were 2 powers of ten, 50% and 85%, was missed. "], "members": [{"member": "5-aminotetrazolate", "note": "[Au(CH₃N₅)(OH)(H₂O)₂]²⁺ ⇌ [Au(CH₃N₅)(OH)₂(H₂O)]⁺ + H⁺.", "ωB97M-V": -9.6, "PBE0-D3(BJ)": -7.6, "r²SCAN-D4": -9.1, "LC-ωPBE-D3(BJ)": -6.9, "CCSD(T)": -8.9}, {"member": "acetate", "note": "[Au(C₂H₄O₂)(OH)(H₂O)₂]²⁺ ⇌ [Au(C₂H₃O₂)(OH)(H₂O)₂]⁺ + H⁺.", "ωB97M-V": -11.8, "PBE0-D3(BJ)": -9.6, "r²SCAN-D4": -10.9, "LC-ωPBE-D3(BJ)": -9.0, "CCSD(T)": -11.4}, {"member": "acetylacetonate", "note": "[Au(C₅H₇O₂)(H₂O)₃]²⁺ ⇌ [Au(C₅H₇O₂)(OH)(H₂O)₂]⁺ + H⁺. Its record lists a doubt.", "ωB97M-V": -10.3, "PBE0-D3(BJ)": -7.8, "r²SCAN-D4": -9.2, "LC-ωPBE-D3(BJ)": -7.4, "CCSD(T)": -9.9}, {"member": "chloride", "note": "[AuCl(H₂O)₃]²⁺ ⇌ [AuCl(OH)(H₂O)₂]⁺ + H⁺.", "ωB97M-V": -16.1, "PBE0-D3(BJ)": -14.2, "r²SCAN-D4": -15.6, "LC-ωPBE-D3(BJ)": -13.3, "CCSD(T)": -15.3}, {"member": "glycinate", "note": "[Au(C₂H₅NO₂)(OH)(H₂O)₂]²⁺ ⇌ [Au(C₂H₄NO₂)(OH)(H₂O)]⁺ + H₂O + H⁺. Its record lists a doubt.", "ωB97M-V": -12.1, "PBE0-D3(BJ)": -10.2, "r²SCAN-D4": -11.3, "LC-ωPBE-D3(BJ)": -10.3, "CCSD(T)": -11.2}, {"member": "malonate", "note": "[Au(C₃H₃O₄)(H₂O)₃]²⁺ ⇌ [Au(C₃H₃O₄)(OH)(H₂O)₂]⁺ + H⁺. Its record lists a doubt.", "ωB97M-V": -13.6, "PBE0-D3(BJ)": -11.2, "r²SCAN-D4": -12.5, "LC-ωPBE-D3(BJ)": -10.6, "CCSD(T)": -13.0}, {"member": "nitrate", "note": "[Au(NO₃)(H₂O)₃]²⁺ ⇌ [Au(NO₃)(OH)(H₂O)₂]⁺ + H⁺.", "ωB97M-V": -16.3, "PBE0-D3(BJ)": -14.0, "r²SCAN-D4": -14.7, "LC-ωPBE-D3(BJ)": -13.6, "CCSD(T)": -15.3}, {"member": "oxalate", "note": "[Au(C₂HO₄)(H₂O)₃]²⁺ ⇌ [Au(C₂O₄)(H₂O)₂]⁺ + H₂O + H⁺. Its record lists a doubt.", "ωB97M-V": -21.1, "PBE0-D3(BJ)": -19.0, "r²SCAN-D4": -20.4, "LC-ωPBE-D3(BJ)": -18.8, "CCSD(T)": -22.6}, {"member": "sulfate", "note": "[Au(HSO₄)(H₂O)₃]²⁺ ⇌ [Au(HSO₄)(OH)(H₂O)₂]⁺ + H⁺.", "ωB97M-V": -18.4, "PBE0-D3(BJ)": -16.2, "r²SCAN-D4": -17.5, "LC-ωPBE-D3(BJ)": -15.7, "CCSD(T)": -17.7}], "agreement": {"margin": 0.5, "all methods": {"on_each_member's_sign": {"agree": 9, "disagree": 0}, "on_each_pair's_order": {"agree": 32, "disagree": 0, "too_close_to_tell": 4}}, "PBE0-D3(BJ) against ωB97M-V": {"on_each_member's_sign": {"agree": 9, "disagree": 0}, "on_each_pair's_order": {"agree": 33, "disagree": 0, "too_close_to_tell": 3}, "mean_difference": 2.17, "mean_absolute_difference_as_percent_of_the_mean_size": 15.1, "mean_absolute_difference_in_changes_between_members_as_percent_of_their_mean_size": 5.5}, "r²SCAN-D4 against ωB97M-V": {"on_each_member's_sign": {"agree": 9, "disagree": 0}, "on_each_pair's_order": {"agree": 33, "disagree": 0, "too_close_to_tell": 3}, "mean_difference": 0.9, "mean_absolute_difference_as_percent_of_the_mean_size": 6.3, "mean_absolute_difference_in_changes_between_members_as_percent_of_their_mean_size": 8.5}, "LC-ωPBE-D3(BJ) against ωB97M-V": {"on_each_member's_sign": {"agree": 9, "disagree": 0}, "on_each_pair's_order": {"agree": 32, "disagree": 0, "too_close_to_tell": 4}, "mean_difference": 2.63, "mean_absolute_difference_as_percent_of_the_mean_size": 18.3, "mean_absolute_difference_in_changes_between_members_as_percent_of_their_mean_size": 8.3}, "CCSD(T) against ωB97M-V": {"on_each_member's_sign": {"agree": 9, "disagree": 0}, "on_each_pair's_order": {"agree": 34, "disagree": 0, "too_close_to_tell": 2}, "mean_difference": 0.444, "mean_absolute_difference_as_percent_of_the_mean_size": 5.4, "mean_absolute_difference_in_changes_between_members_as_percent_of_their_mean_size": 14.9}}}]}